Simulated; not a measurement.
{"material": "Ti₅Te₄ on β-Ga₂O₃(001)", "family": "contacts to zinc oxide and gallium oxide", "design": {"semiconductor": "beta-Ga2O3", "face": "(001)", "contact": "Ti5Te4"}, "name": "Ti₅Te₄ on β-Ga₂O₃(001)", "semiconductor": "beta-Ga2O3", "semiconductor_face": "(001)", "contact": "Ti5Te4", "contact_structure": "relaxed from COD 2310397", "contact_space_group": "I4/m", "spin": "none, so any magnetic order is left out", "terminating_element": null, "segregated_element": null, "method": "Periodic cells of alternating semiconductor and contact, each with two interfaces and its own orientation of the contact, which takes the strain. The learned potential PET-MAD chose each cell's endings and arrangement. The DFT code then relaxed all but the semiconductor's middle in r²SCAN (PAW, 480 eV). A barrier joins r²SCAN's Fermi level to the bulk's HSE06 band edges through the electrostatic potential in that middle. It and the interface energy are means of the cell's two interfaces. The interface energy is against the bulk semiconductor and the strained contact, whose strain energy is the learned potential's, at the chemical potentials given, which are in the middle of any range that is left free, and against the pure element for any added atoms. That with no reservoir has each cell at the potentials that favour it least, of those that the two crystals allow. A relaxation has settled once its forces are under 0.12 eV/Å and the next step promises under 0.03 eV, or once they are under 0.35 eV/Å and two steps have gained under 0.03 eV.", "check_against_measurements": {"summary": "This method failed its comparison with measurements on such contacts. Against published electron barriers of 28 contacts on ZnO and β-Ga₂O₃, it was 0.57 eV off (root mean square), and 0.28 eV too low on average. The difference between two contacts was 0.75 eV off, which is worse than the 0.25 eV of predicting none, as it makes barriers vary with the metal far more than measured ones do. Compounds and interface energies are unchecked. That comparison came before the search was made to favour stoichiometric faces, and a rerun of most of its cases was still worse than predicting none. The calculated gaps of ZnO and β-Ga₂O₃ are only 2.50 and 4.19 eV, against a measured 3.35 (as quoted in Allen's thesis, University of Canterbury, 2008) and 4.88 (as quoted by Mock et al., Physical Review B 96, 245205, 2017), so hole barriers are probably too low. So these values are this method's, and aren't known to be a real contact's.", "properties": {}}, "notes": ["every interface is clean and at 0 K; the search lets the outer 3 to 4 Å of each crystal mix, which for a reactive metal can take up most or all of the contact, as that may be only 11 Å thick", "the search is short and can miss the lowest arrangement, and the barriers have no image lowering or band bending", "the k-mesh is shifted to leave out the zone's centre, so states at a band's very edge aren't sampled; a negative barrier means that the Fermi level lies in the band, and its size is rough", "in choosing the cells, any more or less O than a stoichiometric face has was priced at whichever end of the semiconductor's range of chemical potentials favours it least"], "caution": "Some of these results are doubtful; see the notes after them.", "electron_barrier_eV": 0.06, "hole_barrier_eV": 4.12, "hse06_band_gap_eV": 4.19, "interface_energy_J_per_m2": -2.41, "interface_energy_with_no_reservoir_J_per_m2": 0.02, "values_are": "means over the cells", "cells_without_a_result": 0, "barrier_standard_error_eV": 0.22, "barrier_standard_error_is": "from the difference between a cell's two interfaces", "chemical_potentials_against_the_elements_eV": {"Ga": -2.61, "O": -1.74, "Ti": -0.7, "Te": -0.87}, "cells": [{"contact_face": "(110)", "contact_strains_percent": [3.6, -0.4], "area_angstrom2": 55.9, "formula": "Ga48O81Te16Ti24", "electron_barrier_eV": 0.06, "hole_barrier_eV": 4.13, "interface_energy_J_per_m2": -2.91, "rough_electron_barriers_at_the_semiconductors_upper_and_lower_faces_from_the_field_in_its_middle_eV": [0.35, -0.23], "k_mesh": [4, 4, 1], "largest_force_eV_per_angstrom": 0.15, "relaxation_settled": false, "thickest_mixed_layer_angstrom": 1.4, "contact_atoms": 40, "contact_atoms_over_3.6_angstrom_from_the_semiconductors": 18, "structure_from_the_learned_potential": {"lattice_angstrom": [[4.557, 6.128, 0.0], [-4.557, 6.128, 0.0], [0.926, 4.0, 40.211]], "species": ["Te", "Te", "Ti", "Te", "Ti", "Te", "O", "Ti", "Ti", "O", "Ti", "O", "Ti", "Ti", "Ti", "O", "O", "O", "O", "O", "Ga", "O", "Ga", "Ga", "O", "O", "Ga", "Ga", "Ga", "O", "O", "O", "O", "O", "O", "Ga", "Ga", "Ga", "O", "O", "O", "Ga", "Ga", "Ga", "O", "O", "O", "O", "O", "O", "Ga", "Ga", "Ga", "O", "O", "O", "Ga", "Ga", "Ga", "O", "O", "O", "O", "O", "O", "Ga", "Ga", "Ga", "O", "O", "O", "Ga", "Ga", "Ga", "O", "O", "O", "O", "O", "O", "Ga", "Ga", "Ga", "O", "O", "O", "Ga", "Ga", "Ga", "O", "O", "O", "O", "O", "O", "Ga", "Ga", "Ga", "O", "O", "O", "Ga", "Ga", "Ga", "O", "O", "O", "O", "O", "O", "Ga", "Ga", "Ga", "O", "O", "O", "Ga", "Ga", "Ga", "O", "O", "O", "O", "O", "O", "Ga", "Ga", "Ga", "O", "O", "O", "Ga", "Ga", "Ga", "O", "O", "O", "O", "O", "Ti", "Ti", "Ti", "O", "O", "Ti", "Te", "Te", "Ti", "Ti", "Te", "Te", "Te", "Te", "Ti", "Ti", "Te", "Te", "Ti", "Ti", "Ti", "Ti", "Ti", "Ti", "Te", "Te", "Ti", "Ti", "Te", "Te"], "cartesian_positions_angstrom": [[-2.185, 8.384, -15.529], [-0.31, 11.583, -14.917], [1.485, 5.684, -14.772], [-1.309, 5.376, -14.711], [-0.196, 2.762, -14.587], [1.596, 8.375, -14.475], [1.077, 4.074, -13.828], [-1.674, 9.746, -13.127], [-2.896, 7.018, -12.885], [-0.018, 1.826, -12.863], [3.106, 6.7, -12.571], [-1.257, 7.862, -12.592], [-2.911, 4.464, -12.558], [0.176, 4.92, -12.3], [0.55, 7.834, -12.004], [-0.019, 9.862, -11.768], [1.644, 3.92, -11.571], [-3.031, 6.21, -10.994], [0.094, 6.252, -10.83], [3.038, 6.31, -10.742], [-1.528, 3.437, -10.498], [1.415, 8.386, -10.071], [-0.073, 9.489, -9.92], [1.489, 3.224, -9.896], [-0.092, 2.339, -9.863], [-1.519, 8.375, -9.81], [-1.543, 6.467, -9.598], [0.008, 0.466, -9.583], [1.567, 6.54, -9.421], [-1.546, 4.66, -8.911], [-0.013, 10.893, -8.825], [1.535, 4.68, -8.78], [-3.047, 6.754, -8.21], [0.002, 6.72, -8.164], [3.031, 6.749, -8.118], [-3.024, 4.857, -7.439], [-0.011, 4.844, -7.417], [3.032, 4.885, -7.33], [1.494, 9.055, -7.249], [-1.513, 9.071, -7.157], [0.02, 2.938, -7.156], [3.034, 8.118, -6.822], [-3.03, 8.057, -6.811], [-0.004, 8.054, -6.81], [-1.527, 5.196, -6.293], [0.026, 11.347, -6.273], [1.499, 5.238, -6.256], [3.034, 7.635, -5.067], [-0.0, 7.61, -5.056], [-3.034, 7.599, -5.057], [-1.519, 4.751, -4.484], [0.0, 10.878, -4.484], [1.519, 4.751, -4.484], [-1.519, 9.885, -4.196], [0.0, 3.757, -4.196], [1.519, 9.885, -4.196], [-1.519, 7.976, -3.866], [0.0, 1.848, -3.866], [1.519, 7.976, -3.866], [-1.519, 6.085, -3.178], [0.0, 12.213, -3.178], [1.519, 6.085, -3.178], [3.038, 8.141, -2.462], [0.0, 8.141, -2.462], [-3.038, 8.141, -2.462], [3.038, 6.251, -1.775], [0.0, 6.251, -1.775], [-3.038, 6.251, -1.775], [3.038, 4.341, -1.445], [0.0, 4.341, -1.445], [-3.038, 4.341, -1.445], [-1.519, 3.348, -1.156], [0.0, 9.476, -1.156], [1.519, 3.348, -1.156], [-1.519, 6.604, -0.616], [0.0, 0.476, -0.616], [1.519, 6.604, -0.616], [-1.519, 2.88, 0.616], [0.0, 9.008, 0.616], [1.519, 2.88, 0.616], [-1.519, 6.136, 1.156], [0.0, 0.008, 1.156], [1.519, 6.136, 1.156], [3.038, 5.143, 1.445], [0.0, 5.143, 1.445], [-3.038, 5.143, 1.445], [-1.519, 9.361, 1.775], [0.0, 3.233, 1.775], [1.519, 9.361, 1.775], [-1.519, 7.471, 2.462], [0.0, 1.343, 2.462], [1.519, 7.471, 2.462], [-1.519, 3.399, 3.178], [0.0, 9.527, 3.178], [1.519, 3.399, 3.178], [3.038, 7.636, 3.866], [0.0, 7.636, 3.866], [-3.038, 7.636, 3.866], [3.038, 5.727, 4.196], [0.0, 5.727, 4.196], [-3.038, 5.727, 4.196], [-1.519, 4.734, 4.484], [0.0, 10.861, 4.484], [1.519, 4.734, 4.484], [-1.52, 8.015, 5.037], [0.001, 1.871, 5.058], [1.52, 8.011, 5.032], [-1.52, 4.288, 6.284], [-0.004, 10.416, 6.28], [1.521, 4.3, 6.292], [1.522, 7.533, 6.771], [-1.521, 7.539, 6.78], [0.006, 1.389, 6.808], [-0.001, 6.578, 7.166], [-3.027, 6.565, 7.179], [3.033, 6.576, 7.198], [-0.004, 4.666, 7.412], [-3.045, 4.655, 7.428], [3.046, 4.665, 7.433], [1.537, 8.847, 8.107], [-1.55, 8.851, 8.131], [0.008, 2.727, 8.156], [-0.006, 10.93, 8.83], [-1.501, 4.806, 8.846], [1.501, 4.81, 8.86], [-0.019, 9.045, 9.403], [-1.477, 2.852, 9.43], [1.507, 2.878, 9.496], [-0.026, 7.193, 9.962], [-3.116, 7.143, 10.03], [3.067, 7.138, 10.093], [-1.564, 6.183, 10.108], [1.504, 6.158, 10.126], [-0.016, 12.082, 10.458], [1.567, 9.378, 10.569], [-1.554, 9.456, 10.661], [0.041, 3.346, 10.762], [-1.552, 5.382, 11.814], [1.325, 5.659, 11.958], [1.53, 10.194, 12.151], [-0.077, 4.253, 12.312], [-1.212, 10.158, 12.312], [0.145, 8.923, 12.787], [-1.628, 2.957, 13.042], [1.579, 7.564, 13.109], [1.581, 2.948, 14.204], [3.807, 5.994, 14.334], [-1.14, 2.51, 14.986], [1.281, 5.495, 15.392], [-1.432, 5.253, 15.412], [0.786, 8.203, 15.658], [2.272, 4.739, 17.791], [-0.072, 1.752, 17.694], [1.753, 7.482, 18.129], [-0.507, 4.532, 18.002], [1.341, 10.318, 18.699], [-0.973, 7.214, 18.7], [3.925, 5.946, 19.733], [1.606, 2.767, 19.698], [-1.213, 2.721, 20.205], [0.948, 5.668, 20.215], [0.36, 8.606, 20.703], [-1.924, 5.601, 20.737], [2.923, 4.166, 21.716], [0.694, 1.18, 21.787], [2.511, 6.979, 22.199], [0.233, 3.869, 22.405], [-2.537, 3.645, 22.635], [-0.201, 6.659, 22.691]]}, "structure_relaxed_in_r2scan": {"lattice_angstrom": [[4.557, 6.128, 0.0], [-4.557, 6.128, 0.0], [1.23, 5.043, 40.322]], "species": ["Te", "Te", "Ti", "Te", "Ti", "Te", "O", "Ti", "Ti", "O", "Ti", "O", "Ti", "Ti", "Ti", "O", "O", "O", "O", "O", "Ga", "O", "Ga", "Ga", "O", "O", "Ga", "Ga", "Ga", "O", "O", "O", "O", "O", "O", "Ga", "Ga", "Ga", "O", "O", "O", "Ga", "Ga", "Ga", "O", "O", "O", "O", "O", "O", "Ga", "Ga", "Ga", "O", "O", "O", "Ga", "Ga", "Ga", "O", "O", "O", "O", "O", "O", "Ga", "Ga", "Ga", "O", "O", "O", "Ga", "Ga", "Ga", "O", "O", "O", "O", "O", "O", "Ga", "Ga", "Ga", "O", "O", "O", "Ga", "Ga", "Ga", "O", "O", "O", "O", "O", "O", "Ga", "Ga", "Ga", "O", "O", "O", "Ga", "Ga", "Ga", "O", "O", "O", "O", "O", "O", "Ga", "Ga", "Ga", "O", "O", "O", "Ga", "Ga", "Ga", "O", "O", "O", "O", "O", "O", "Ga", "Ga", "Ga", "O", "O", "O", "Ga", "Ga", "Ga", "O", "O", "O", "O", "O", "Ti", "Ti", "Ti", "O", "O", "Ti", "Te", "Te", "Ti", "Ti", "Te", "Te", "Te", "Te", "Ti", "Ti", "Te", "Te", "Ti", "Ti", "Ti", "Ti", "Ti", "Ti", "Te", "Te", "Ti", "Ti", "Te", "Te"], "cartesian_positions_angstrom": [[-3.22, 7.868, -15.616], [-0.598, 10.656, -15.194], [1.224, 4.495, -15.18], [-1.464, 4.853, -15.298], [-0.659, 2.397, -13.817], [1.463, 7.357, -14.587], [0.652, 3.742, -13.385], [-2.013, 9.11, -13.192], [-3.066, 6.565, -12.568], [-0.333, 0.88, -12.752], [2.682, 5.93, -12.4], [-1.237, 7.158, -12.763], [-3.032, 3.898, -13.339], [-0.535, 5.119, -12.634], [0.515, 7.537, -11.967], [0.153, 9.518, -12.03], [2.212, 4.121, -11.643], [-3.066, 6.344, -10.706], [0.019, 6.128, -10.7], [3.014, 6.294, -10.563], [-1.498, 3.462, -10.599], [1.461, 8.4, -10.127], [-0.017, 9.564, -10.131], [1.571, 3.355, -10.084], [-0.003, 2.441, -9.953], [-1.462, 8.437, -9.852], [-1.526, 6.527, -9.508], [-0.012, 0.565, -9.507], [1.551, 6.565, -9.382], [-1.552, 4.677, -8.862], [0.003, 10.86, -8.855], [1.541, 4.673, -8.762], [-3.056, 6.767, -8.118], [0.016, 6.733, -8.11], [3.046, 6.76, -8.052], [-3.021, 4.846, -7.471], [-0.022, 4.822, -7.441], [3.039, 4.86, -7.375], [1.503, 9.054, -7.175], [-1.516, 9.068, -7.097], [0.007, 2.935, -7.098], [3.032, 8.116, -6.787], [-3.034, 8.077, -6.791], [-0.004, 8.073, -6.799], [-1.525, 5.192, -6.27], [0.021, 11.315, -6.271], [1.505, 5.212, -6.251], [3.035, 7.629, -5.024], [0.001, 7.622, -5.027], [-3.038, 7.614, -5.022], [-1.519, 4.751, -4.484], [0.0, 10.878, -4.484], [1.519, 4.751, -4.484], [-1.519, 9.885, -4.196], [0.0, 3.757, -4.196], [1.519, 9.885, -4.196], [-1.519, 7.976, -3.866], [0.0, 1.848, -3.866], [1.519, 7.976, -3.866], [-1.519, 6.085, -3.178], [0.0, 12.213, -3.178], [1.519, 6.085, -3.178], [3.038, 8.141, -2.462], [0.0, 8.141, -2.462], [-3.038, 8.141, -2.462], [3.038, 6.251, -1.775], [0.0, 6.251, -1.775], [-3.038, 6.251, -1.775], [3.038, 4.341, -1.445], [0.0, 4.341, -1.445], [-3.038, 4.341, -1.445], [-1.519, 3.348, -1.156], [0.0, 9.476, -1.156], [1.519, 3.348, -1.156], [-1.519, 6.604, -0.616], [0.0, 0.476, -0.616], [1.519, 6.604, -0.616], [-1.519, 2.88, 0.616], [0.0, 9.008, 0.616], [1.519, 2.88, 0.616], [-1.519, 6.136, 1.156], [0.0, 0.008, 1.156], [1.519, 6.136, 1.156], [3.038, 5.143, 1.445], [0.0, 5.143, 1.445], [-3.038, 5.143, 1.445], [-1.519, 9.361, 1.775], [0.0, 3.233, 1.775], [1.519, 9.361, 1.775], [-1.519, 7.471, 2.462], [0.0, 1.343, 2.462], [1.519, 7.471, 2.462], [-1.519, 3.399, 3.178], [0.0, 9.527, 3.178], [1.519, 3.399, 3.178], [3.038, 7.636, 3.866], [0.0, 7.636, 3.866], [-3.038, 7.636, 3.866], [3.038, 5.727, 4.196], [0.0, 5.727, 4.196], [-3.038, 5.727, 4.196], [-1.519, 4.734, 4.484], [0.0, 10.861, 4.484], [1.519, 4.734, 4.484], [-1.519, 7.991, 5.014], [-0.001, 1.853, 5.035], [1.519, 7.993, 5.01], [-1.522, 4.276, 6.261], [-0.0, 10.384, 6.246], [1.516, 4.274, 6.26], [1.521, 7.529, 6.776], [-1.522, 7.522, 6.781], [-0.001, 1.384, 6.816], [0.002, 6.548, 7.094], [-3.034, 6.539, 7.101], [3.03, 6.542, 7.109], [-0.005, 4.636, 7.42], [-3.049, 4.634, 7.44], [3.047, 4.63, 7.427], [1.538, 8.84, 8.091], [-1.548, 8.838, 8.095], [-0.002, 2.72, 8.133], [-0.01, 10.922, 8.77], [-1.5, 4.812, 8.814], [1.502, 4.795, 8.804], [-0.01, 9.043, 9.416], [-1.472, 2.871, 9.501], [1.489, 2.856, 9.52], [-0.026, 7.166, 9.909], [-3.115, 7.112, 9.979], [3.061, 7.127, 10.007], [-1.563, 6.165, 10.128], [1.511, 6.143, 10.069], [-0.023, 12.074, 10.447], [1.539, 9.429, 10.564], [-1.542, 9.422, 10.604], [0.031, 3.324, 10.728], [-1.567, 5.359, 11.805], [1.334, 5.645, 11.879], [1.519, 10.17, 12.25], [-0.152, 4.17, 12.397], [-1.161, 10.096, 12.279], [0.119, 8.775, 12.707], [-1.663, 2.615, 12.863], [1.438, 7.378, 12.941], [1.684, 2.89, 14.15], [4.335, 5.747, 14.258], [-1.029, 2.221, 14.654], [1.733, 5.578, 15.081], [-1.059, 5.06, 15.121], [0.944, 8.163, 15.587], [2.272, 4.753, 17.642], [-0.045, 1.763, 17.6], [1.78, 7.504, 18.131], [-0.536, 4.554, 17.826], [1.337, 10.348, 18.498], [-0.953, 7.245, 18.489], [3.932, 5.927, 19.597], [1.671, 2.759, 19.575], [-1.126, 2.872, 20.024], [0.869, 5.57, 19.996], [0.299, 8.697, 20.486], [-2.029, 5.729, 20.488], [2.896, 4.245, 21.595], [0.64, 1.203, 21.648], [2.468, 7.089, 21.837], [0.229, 3.869, 22.303], [-2.526, 3.747, 22.363], [-0.262, 6.679, 22.369]]}}, {"contact_face": "(110)", "contact_strains_percent": [3.6, -0.4], "area_angstrom2": 55.9, "formula": "Ga47O77Te16Ti26", "electron_barrier_eV": 0.07, "hole_barrier_eV": 4.12, "interface_energy_J_per_m2": -1.91, "rough_electron_barriers_at_the_semiconductors_upper_and_lower_faces_from_the_field_in_its_middle_eV": [0.41, -0.28], "k_mesh": [4, 4, 1], "largest_force_eV_per_angstrom": 0.141, "relaxation_settled": true, "thickest_mixed_layer_angstrom": 2.3, "contact_atoms": 42, "contact_atoms_over_3.6_angstrom_from_the_semiconductors": 20, "structure_from_the_learned_potential": {"lattice_angstrom": [[4.557, 6.128, 0.0], [-4.557, 6.128, 0.0], [-0.481, 2.605, 39.621]], "species": ["Te", "Ti", "Te", "Ti", "Te", "Te", "O", "Ti", "Ti", "Ti", "Ti", "Ti", "Ti", "O", "O", "O", "O", "O", "O", "Ga", "O", "O", "Ga", "O", "Ga", "Ga", "Ga", "Ga", "O", "O", "O", "O", "O", "O", "Ga", "Ga", "Ga", "O", "O", "O", "Ga", "Ga", "Ga", "O", "O", "O", "O", "O", "O", "Ga", "Ga", "Ga", "O", "O", "O", "Ga", "Ga", "Ga", "O", "O", "O", "O", "O", "O", "Ga", "Ga", "Ga", "O", "O", "O", "Ga", "Ga", "Ga", "O", "O", "O", "O", "O", "O", "Ga", "Ga", "Ga", "O", "O", "O", "Ga", "Ga", "Ga", "O", "O", "O", "O", "O", "O", "Ga", "Ga", "Ga", "O", "O", "O", "Ga", "Ga", "Ga", "O", "O", "O", "O", "O", "O", "Ga", "Ga", "Ga", "O", "O", "O", "Ga", "Ga", "Ga", "O", "O", "O", "O", "O", "O", "Ga", "Ga", "Ga", "O", "Ga", "O", "Ti", "Ga", "O", "O", "O", "Ti", "Ti", "Ti", "Ti", "O", "O", "Ti", "Te", "Te", "Ti", "Ti", "Te", "Te", "Te", "Te", "Ti", "Ti", "Te", "Te", "Ti", "Ti", "Ti", "Ti", "Ti", "Ti", "Te", "Te", "Ti", "Ti", "Te", "Te"], "cartesian_positions_angstrom": [[-0.994, 5.432, -15.138], [-0.627, 2.696, -15.052], [1.173, 8.649, -14.764], [1.783, 5.963, -14.813], [2.088, 3.237, -14.588], [-0.069, 0.122, -14.321], [-1.88, 7.019, -12.777], [0.056, 4.27, -12.797], [-0.056, 6.77, -12.699], [-2.704, 5.208, -12.584], [2.891, 7.861, -12.547], [1.101, 1.798, -12.307], [2.945, 4.975, -12.334], [0.067, 10.256, -11.861], [-1.586, 3.695, -11.785], [1.576, 3.741, -11.578], [2.967, 6.319, -10.91], [0.022, 6.172, -10.831], [-3.082, 6.246, -10.8], [0.046, 9.47, -10.206], [0.043, 2.223, -10.09], [1.532, 8.412, -10.006], [-1.484, 3.281, -9.976], [-1.43, 8.396, -9.934], [1.585, 3.221, -9.782], [-1.509, 6.51, -9.606], [1.48, 6.535, -9.572], [-0.011, 0.334, -9.558], [-0.024, 10.775, -8.88], [-1.508, 4.69, -8.845], [1.533, 4.718, -8.79], [3.05, 6.75, -8.215], [-3.042, 6.734, -8.185], [0.003, 6.73, -8.176], [-3.041, 4.856, -7.412], [3.041, 4.865, -7.389], [0.005, 4.89, -7.366], [0.012, 2.929, -7.279], [1.526, 9.058, -7.233], [-1.544, 9.058, -7.212], [-0.005, 8.083, -6.84], [3.044, 8.072, -6.833], [-3.045, 8.044, -6.81], [-1.525, 5.207, -6.281], [0.003, 11.335, -6.29], [1.527, 5.234, -6.265], [3.045, 7.624, -5.081], [-0.003, 7.628, -5.081], [-3.045, 7.606, -5.063], [-1.519, 4.751, -4.484], [0.0, 10.878, -4.484], [1.519, 4.751, -4.484], [-1.519, 9.885, -4.196], [0.0, 3.757, -4.196], [1.519, 9.885, -4.196], [-1.519, 7.976, -3.866], [0.0, 1.848, -3.866], [1.519, 7.976, -3.866], [-1.519, 6.085, -3.178], [0.0, 12.213, -3.178], [1.519, 6.085, -3.178], [3.038, 8.141, -2.462], [0.0, 8.141, -2.462], [-3.038, 8.141, -2.462], [3.038, 6.251, -1.775], [0.0, 6.251, -1.775], [-3.038, 6.251, -1.775], [3.038, 4.341, -1.445], [0.0, 4.341, -1.445], [-3.038, 4.341, -1.445], [-1.519, 3.348, -1.156], [0.0, 9.476, -1.156], [1.519, 3.348, -1.156], [-1.519, 6.604, -0.616], [0.0, 0.476, -0.616], [1.519, 6.604, -0.616], [-1.519, 2.88, 0.616], [0.0, 9.008, 0.616], [1.519, 2.88, 0.616], [-1.519, 6.136, 1.156], [0.0, 0.008, 1.156], [1.519, 6.136, 1.156], [3.038, 5.143, 1.445], [0.0, 5.143, 1.445], [-3.038, 5.143, 1.445], [-1.519, 9.361, 1.775], [0.0, 3.233, 1.775], [1.519, 9.361, 1.775], [-1.519, 7.471, 2.462], [0.0, 1.343, 2.462], [1.519, 7.471, 2.462], [-1.519, 3.399, 3.178], [0.0, 9.527, 3.178], [1.519, 3.399, 3.178], [3.038, 7.636, 3.866], [0.0, 7.636, 3.866], [-3.038, 7.636, 3.866], [3.038, 5.727, 4.196], [0.0, 5.727, 4.196], [-3.038, 5.727, 4.196], [-1.519, 4.734, 4.484], [0.0, 10.861, 4.484], [1.519, 4.734, 4.484], [-1.511, 8.015, 5.035], [-0.004, 1.873, 5.052], [1.515, 8.009, 5.057], [-1.517, 4.252, 6.278], [0.012, 10.44, 6.272], [1.512, 4.299, 6.293], [-1.49, 7.504, 6.768], [1.486, 7.606, 6.826], [0.0, 1.382, 6.794], [-3.021, 6.59, 7.148], [3.002, 6.638, 7.244], [0.02, 6.577, 7.212], [3.052, 4.708, 7.399], [-3.027, 4.673, 7.451], [-0.009, 4.657, 7.44], [-1.467, 8.881, 8.061], [1.46, 8.871, 8.25], [0.0, 2.645, 8.232], [0.006, 11.051, 8.743], [-1.491, 4.875, 8.729], [1.536, 4.723, 8.841], [1.598, 2.762, 9.251], [-1.554, 2.185, 9.601], [-0.058, 9.191, 9.507], [-2.526, 7.168, 9.99], [1.903, 5.8, 10.389], [0.188, 6.646, 10.544], [-1.479, 5.696, 10.332], [-0.128, 11.685, 10.633], [1.333, 3.063, 11.127], [-1.385, 3.805, 11.227], [1.163, 5.274, 12.373], [-3.1, 7.345, 11.953], [-1.392, 9.763, 12.023], [0.0, 6.989, 12.556], [-3.016, 4.37, 12.38], [-1.674, 6.002, 12.543], [0.336, 8.878, 12.633], [0.106, 3.763, 12.506], [-0.329, 11.99, 13.859], [1.913, 2.7, 14.372], [-2.187, 6.088, 14.636], [0.133, 9.32, 14.685], [-1.667, 3.367, 14.794], [0.555, 6.568, 15.141], [-0.615, 9.894, 17.336], [-2.937, 6.728, 17.317], [-0.187, 7.107, 17.684], [-2.39, 3.98, 17.46], [0.302, 4.288, 18.173], [2.577, 7.394, 18.121], [-2.277, 8.676, 19.279], [-4.605, 5.707, 19.291], [-1.716, 5.743, 19.726], [0.697, 8.945, 19.736], [1.317, 6.017, 20.175], [-0.979, 2.82, 20.157], [-1.29, 10.383, 21.329], [-3.59, 7.285, 21.347], [-0.847, 7.548, 21.822], [-3.133, 4.583, 22.038], [-0.353, 4.775, 22.031], [1.909, 7.95, 22.131]]}, "structure_relaxed_in_r2scan": {"lattice_angstrom": [[4.557, 6.128, 0.0], [-4.557, 6.128, 0.0], [-0.571, 2.788, 39.717]], "species": ["Te", "Ti", "Te", "Ti", "Te", "Te", "O", "Ti", "Ti", "Ti", "Ti", "Ti", "Ti", "O", "O", "O", "O", "O", "O", "Ga", "O", "O", "Ga", "O", "Ga", "Ga", "Ga", "Ga", "O", "O", "O", "O", "O", "O", "Ga", "Ga", "Ga", "O", "O", "O", "Ga", "Ga", "Ga", "O", "O", "O", "O", "O", "O", "Ga", "Ga", "Ga", "O", "O", "O", "Ga", "Ga", "Ga", "O", "O", "O", "O", "O", "O", "Ga", "Ga", "Ga", "O", "O", "O", "Ga", "Ga", "Ga", "O", "O", "O", "O", "O", "O", "Ga", "Ga", "Ga", "O", "O", "O", "Ga", "Ga", "Ga", "O", "O", "O", "O", "O", "O", "Ga", "Ga", "Ga", "O", "O", "O", "Ga", "Ga", "Ga", "O", "O", "O", "O", "O", "O", "Ga", "Ga", "Ga", "O", "O", "O", "Ga", "Ga", "Ga", "O", "O", "O", "O", "O", "O", "Ga", "Ga", "Ga", "O", "Ga", "O", "Ti", "Ga", "O", "O", "O", "Ti", "Ti", "Ti", "Ti", "O", "O", "Ti", "Te", "Te", "Ti", "Ti", "Te", "Te", "Te", "Te", "Ti", "Ti", "Te", "Te", "Ti", "Ti", "Ti", "Ti", "Ti", "Ti", "Te", "Te", "Ti", "Ti", "Te", "Te"], "cartesian_positions_angstrom": [[-0.847, 5.106, -15.441], [-0.42, 2.377, -15.156], [1.36, 8.257, -14.872], [1.902, 5.548, -14.894], [2.317, 2.796, -14.692], [0.014, -0.218, -14.479], [-1.896, 6.252, -12.845], [0.174, 3.852, -13.078], [-0.016, 6.344, -12.776], [-2.443, 4.459, -13.238], [3.143, 7.589, -12.647], [1.353, 1.403, -12.371], [3.001, 4.736, -12.433], [0.184, 10.124, -11.903], [-1.449, 3.391, -11.864], [1.593, 3.375, -11.688], [2.994, 6.249, -10.906], [0.012, 6.281, -10.81], [-3.083, 6.564, -10.662], [0.066, 9.48, -10.202], [-0.058, 2.325, -9.697], [1.527, 8.429, -9.865], [-1.531, 3.325, -10.024], [-1.402, 8.483, -9.74], [1.537, 3.188, -9.854], [-1.491, 6.584, -9.563], [1.5, 6.532, -9.613], [-0.048, 0.407, -9.539], [0.01, 10.826, -8.868], [-1.536, 4.736, -8.86], [1.522, 4.694, -8.816], [3.025, 6.73, -8.149], [-3.031, 6.756, -8.07], [0.013, 6.738, -8.127], [-3.043, 4.895, -7.417], [3.042, 4.872, -7.404], [0.007, 4.903, -7.379], [0.003, 2.981, -7.074], [1.527, 9.092, -7.138], [-1.532, 9.094, -7.082], [0.002, 8.097, -6.832], [3.04, 8.083, -6.826], [-3.043, 8.08, -6.774], [-1.522, 5.216, -6.259], [-0.003, 11.344, -6.263], [1.53, 5.238, -6.249], [3.039, 7.629, -5.045], [0.0, 7.637, -5.047], [-3.04, 7.612, -5.013], [-1.519, 4.751, -4.484], [0.0, 10.878, -4.484], [1.519, 4.751, -4.484], [-1.519, 9.885, -4.196], [0.0, 3.757, -4.196], [1.519, 9.885, -4.196], [-1.519, 7.976, -3.866], [0.0, 1.848, -3.866], [1.519, 7.976, -3.866], [-1.519, 6.085, -3.178], [0.0, 12.213, -3.178], [1.519, 6.085, -3.178], [3.038, 8.141, -2.462], [0.0, 8.141, -2.462], [-3.038, 8.141, -2.462], [3.038, 6.251, -1.775], [0.0, 6.251, -1.775], [-3.038, 6.251, -1.775], [3.038, 4.341, -1.445], [0.0, 4.341, -1.445], [-3.038, 4.341, -1.445], [-1.519, 3.348, -1.156], [0.0, 9.476, -1.156], [1.519, 3.348, -1.156], [-1.519, 6.604, -0.616], [0.0, 0.476, -0.616], [1.519, 6.604, -0.616], [-1.519, 2.88, 0.616], [0.0, 9.008, 0.616], [1.519, 2.88, 0.616], [-1.519, 6.136, 1.156], [0.0, 0.008, 1.156], [1.519, 6.136, 1.156], [3.038, 5.143, 1.445], [0.0, 5.143, 1.445], [-3.038, 5.143, 1.445], [-1.519, 9.361, 1.775], [0.0, 3.233, 1.775], [1.519, 9.361, 1.775], [-1.519, 7.471, 2.462], [0.0, 1.343, 2.462], [1.519, 7.471, 2.462], [-1.519, 3.399, 3.178], [0.0, 9.527, 3.178], [1.519, 3.399, 3.178], [3.038, 7.636, 3.866], [0.0, 7.636, 3.866], [-3.038, 7.636, 3.866], [3.038, 5.727, 4.196], [0.0, 5.727, 4.196], [-3.038, 5.727, 4.196], [-1.519, 4.734, 4.484], [0.0, 10.861, 4.484], [1.519, 4.734, 4.484], [-1.514, 7.99, 5.008], [-0.003, 1.854, 5.029], [1.516, 7.99, 5.026], [-1.512, 4.225, 6.243], [0.002, 10.416, 6.243], [1.516, 4.268, 6.261], [-1.494, 7.488, 6.766], [1.495, 7.596, 6.824], [-0.007, 1.381, 6.803], [-3.03, 6.56, 7.075], [3.002, 6.6, 7.161], [0.024, 6.548, 7.127], [3.054, 4.685, 7.412], [-3.035, 4.641, 7.443], [-0.003, 4.626, 7.434], [-1.474, 8.861, 8.038], [1.455, 8.883, 8.174], [-0.008, 2.634, 8.216], [-0.001, 11.036, 8.727], [-1.492, 4.911, 8.663], [1.528, 4.71, 8.802], [1.588, 2.766, 9.223], [-1.547, 2.109, 9.78], [-0.008, 9.159, 9.497], [-2.538, 7.164, 9.957], [1.878, 5.73, 10.442], [0.14, 6.574, 10.501], [-1.481, 5.689, 10.284], [-0.124, 11.756, 10.64], [1.445, 3.121, 11.09], [-1.366, 3.738, 11.129], [1.069, 5.28, 12.35], [-3.089, 7.383, 11.877], [-1.25, 9.728, 11.993], [-0.047, 6.909, 12.603], [-2.98, 4.271, 12.343], [-1.756, 5.963, 12.472], [0.399, 8.812, 12.634], [0.094, 3.683, 12.459], [-0.288, 11.916, 13.84], [1.978, 2.671, 14.308], [-2.059, 6.073, 14.587], [0.234, 9.22, 14.655], [-1.57, 3.33, 14.744], [0.625, 6.496, 15.208], [-0.542, 9.79, 17.288], [-2.894, 6.673, 17.266], [-0.156, 6.976, 17.789], [-2.324, 3.939, 17.398], [0.356, 4.177, 18.136], [2.611, 7.343, 18.126], [-2.221, 8.651, 19.243], [-4.593, 5.616, 19.206], [-1.737, 5.532, 19.645], [0.806, 8.97, 19.689], [1.377, 5.873, 20.105], [-0.882, 2.724, 20.146], [-1.253, 10.328, 21.258], [-3.509, 7.165, 21.231], [-0.751, 7.556, 21.542], [-3.136, 4.43, 21.92], [-0.349, 4.722, 21.963], [1.986, 7.817, 22.078]]}}], "notes_on_the_results": {"notes": ["in cells 1 and 2 one or more of the contact's atoms have at least four O neighbours, as in their oxide, which the mixed layer's thickness can miss; the barrier is that of this reacted interface", "in cells 1 and 2 the two interfaces together hold much more O than the semiconductor's formula gives, as the search could add and remove atoms; a real contact with less O to draw on could have another barrier", "the relaxation of cell 1 stopped before it had settled, so those values aren't a fully relaxed interface's", "at electron barriers under 0.31 eV the Fermi level is inside r²SCAN's own conduction band, whose electrons may hold the barrier up", "in 1 of its 2 cells the two crystals have mixed, so the interface isn't abrupt: the barrier there is that of the mixed layer found, and not of the contact's own crystal and face, and the interface energy includes the heat of that reaction, as far as this thin cell and short search let it go", "the search could add or remove atoms at the chemical potentials given, as if from a reservoir, and the interface energy includes what that gained; had the two crystals been their only source, with pure elements left over, the same cells would give 0.02 J/m², or less if those elements reacted in turn", "the valence edge is the highest level on the k-mesh, without spin–orbit coupling, so the gap and the hole barrier may be a little over this method's converged values"]}, "run_times": ["structure search with the learned potential PET-MAD, 2 runs (166 to 169 atoms): 553 to 716 s each on 16 vCPUs (AMD EPYC, Intel Xeon).", "r²SCAN relaxation, 2 runs (166 to 169 atoms): 599 to 607 s each on 16 vCPUs (AMD EPYC).", "r²SCAN single point (169 atoms): 1,043 s on 16 vCPUs (Intel Xeon).", "r²SCAN single point (166 atoms): 185 s on 16 vCPUs (AMD EPYC)."]}